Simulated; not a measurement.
{"formula": "Ca2MgWN4", "space_group": "Pmn2_1", "property": "lattice thermal conductivity", "of": {"temperature_K": 300}, "method": {"name": "the phonons' Boltzmann equation by relaxation times, with three-phonon and isotope scattering, and wave-like tunnelling between branches, on forces from r²SCAN", "program": "The DFT code and phono3py 4.13, with our own scripts for the force constants", "known_error": "In our tests near 300 K, some in PBEsol, crystals that were too anharmonic for this method or had imaginary modes came out at 0.3 to 4 times the measured value."}, "notes": ["Ca and Mg are ordered here on sites with like surroundings, over which a real sample may mix them at random. The conductivity is the ordered model's. Scattering by disorder is left out, so the disordered alloy's may be several times lower, above all where it mixes unlike masses.", "Wavevectors q are in the reciprocal axes of the conventional cell.", "The values leave out spin–orbit coupling.", "The remaining notes are on the crystal's structure and ground state.", "The gap in r²SCAN is typically 20 to 30% too narrow, by our tests."], "caution": "Some of these results are doubtful; see the notes after them.", "values": {"conductivity_W_per_m_K": null}, "structure": {"cell": {"a": 7.071, "b": 6.418, "c": 5.427}, "sites": [["Ca", "4b", 0.2471, 0.1762, 0], ["Mg", "2a", 0, 0.3476, 0.4828], ["W", "2a", 0, 0.6616, 0.9754], ["N", "2a", 0, 0.3936, 0.104], ["N", "2a", 0, 0.6379, 0.6376], ["N", "4b", 0.2273, 0.8069, 0.0517]], "relaxed_in": "r²SCAN", "starting_structure": "a calculated one from the Alexandria database"}, "ground_state": {"method": "r²SCAN", "program": "dft", "energy_above_hull_meV_per_atom": 35, "magnetic_order": "none"}, "notes_on_the_results": {"notes": ["The conductivity isn't settled, since the fitted force constants give imaginary phonons, among them one of 5i cm⁻¹ at q = (0, 1/5, 0) (in the Brillouin zone of Pmn2_1), moving the atoms mostly along a, with 53% of its kinetic energy on W, 23% on Ca and 16% on N, which may be the fit's error or a real instability.", "With the imaginary modes simply left out, phono3py gives 11 W/(m K) at 300 K, as a mean over directions, with principal values from 8.3 to 13. That is by relaxation times and tunnelling, and without four-phonon scattering. It may be far off, and counts as no value. In our test in DFT, five real crystals with modes of up to 110i cm⁻¹ came out at 0.3 to 1.9 times their measured conductivities.", "Its harmonic spectrum, by frozen waves, leaves it unsettled whether any mode is imaginary. The lowest came out at 4i cm⁻¹ at q = (0, 1/3, 0)."]}, "run_times": {"this_property": ["Drawing of randomly displaced supercells: 2 s on 4 vCPUs (AMD EPYC).", "r²SCAN single point, 62 runs: from 9 s (80 atoms, 4 k-points) to 22 s (80 atoms, 2×2×2 k-mesh) on 16 vCPUs, summing to 13 min.", "r²SCAN single point, 28 runs: from 17 s (48 atoms, 4 k-points) to 32 s (64 atoms, 4 k-points) on 4 vCPUs (AMD EPYC), summing to 12 min.", "r²SCAN DFPT permittivity and Born charges with their ground state (16 atoms, 48 k-points, further k-points of its own for the field's response): 16 s on 16 vCPUs (AMD EPYC).", "phono3py, harmonic phonons, after a fit of force constants to given forces (16 atoms, 441 q-points): 75 s on 16 vCPUs (Intel Xeon).", "phono3py, phonon Boltzmann transport by relaxation times with three-phonon scattering, after a fit of force constants to given forces (16 atoms, 441 q-points): 3.6 min on 16 vCPUs (AMD EPYC).", "Together these used 5.6 vCPU-hours."]}}